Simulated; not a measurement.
{"formula": "CsCrO3F", "space_group": "Cc", "property": "electric field gradients and quadrupole couplings", "method": {"name": "r²SCAN", "program": "dft", "known_error": "In our tests on 74 crystals, 83 quadrupole couplings of various elements lay typically 10% from the measured ones, and within 25% four times in five, though small ones can be far off."}, "notes": ["The gradients are for atoms at rest. Vzz is the tensor's principal value of largest size. A coupling is the size of eQVzz/h, for the isotope's tabulated quadrupole moment Q (Stone, IAEA, INDC(NDS)-0833, 2021). A site's number counts its element's sites in the structure's order.", "The remaining notes are on the crystal's structure and ground state.", "In a chromate or an alkali metal's vanadate, the gap in r²SCAN can be too wide, as four were by 15 to 23% in our tests."], "caution": "The crystal's structure or ground state is in some doubt; see the notes after the results.", "structure": {"cell": {"a": 8.13, "b": 7.956, "c": 8.242, "beta": 118.37}, "sites": [["Cs", "4a", 0, 0.1398, 0], ["Cr", "4a", 0.0137, 0.3455, 0.5033], ["O", "4a", 0.0993, 0.2249, 0.4064], ["O", "4a", 0.1725, 0.4665, 0.6479], ["O", "4a", 0.4233, 0.2657, 0.1024], ["F", "4a", 0.3375, 0.0285, 0.8351]], "relaxed_in": "r²SCAN", "starting_structure": "a calculated one from the Materials Project"}, "values": {"sites": {"Cs": {"Vzz_1e21_V_per_m2": -3.22, "asymmetry": 0.08, "isotope": "133Cs", "quadrupole_coupling_size_MHz": 0.267, "highest_NQR_line_MHz": 0.057}, "Cr": {"Vzz_1e21_V_per_m2": 4.82, "asymmetry": 0.14, "isotope": "53Cr", "quadrupole_coupling_size_MHz": 17.5, "highest_NQR_line_MHz": 8.76}, "O1": {"Vzz_1e21_V_per_m2": -5.07, "asymmetry": 0.71, "Vzz_axis": "at 89° to its shortest bond (to Cr)", "isotope": "17O", "quadrupole_coupling_size_MHz": 3.14, "highest_NQR_line_MHz": 0.871}, "O2": {"Vzz_1e21_V_per_m2": -4.99, "asymmetry": 0.79, "Vzz_axis": "at 89° to its shortest bond (to Cr)", "isotope": "17O", "quadrupole_coupling_size_MHz": 3.09, "highest_NQR_line_MHz": 0.847}, "O3": {"Vzz_1e21_V_per_m2": -5.13, "asymmetry": 0.74, "Vzz_axis": "at 88° to its shortest bond (to Cr)", "isotope": "17O", "quadrupole_coupling_size_MHz": 3.17, "highest_NQR_line_MHz": 0.877}, "F": {"Vzz_1e21_V_per_m2": 10.2, "asymmetry": 0.01}}}, "ground_state": {"method": "r²SCAN", "program": "dft", "energy_above_hull_meV_per_atom": 0, "magnetic_order": "none"}, "notes_on_the_results": {"notes": ["By Löwdin's projections, O1's p orbital along the axis of Vzz holds 1.63 electrons, and the two across it 1.49 each on average; O2's p orbital along the axis of Vzz holds 1.63 electrons, and the two across it 1.48 each on average; O3's p orbital along the axis of Vzz holds 1.63 electrons, and the two across it 1.49 each on average. These counts move charge from anions to cations, so they compare only between sites with like neighbours, and to about 0.03 electron. In our tests an imbalance of under 0.2 electron followed the gradient poorly.", "The remaining notes are on the crystal's structure and ground state.", "The crystal's relaxation moved far from the starting structure."]}, "run_times": {"this_property": ["r²SCAN single point with electric field gradients (12 atoms, 192 k-points): 21 s on 4 vCPUs (AMD EPYC).", "r²SCAN single point (12 atoms, 192 k-points): 27 s on 4 vCPUs (AMD EPYC).", "Together these used 3.2 vCPU-minutes."]}}